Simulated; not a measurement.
{"formula": "CdAlSbSe", "space_group": "R3m", "property": "quasiparticle band gap", "method": {"name": "G₀W₀ from r²SCAN, without phonons or spin–orbit coupling, but for the values that name the coupling", "program": "dft", "known_error": "In our tests on 16 semiconductors with heavy atoms, none an oxide, G₀W₀ from r²SCAN missed the measured band gap by 0.2 eV on average without spin–orbit coupling, and by 0.13 with it."}, "notes": ["For the gap with spin–orbit coupling, each band edge is moved as the coupling moves it in r²SCAN.", "The DFT code gives the quasiparticle levels, and our own scripts extrapolate them in plane waves and k-points and interpolate them onto a denser mesh of k-points."], "values": {"band_gap_eV": 1.49, "gap_type": "direct", "valence_top_at": "Γ", "conduction_bottom_at": "Γ", "least_direct_gap_eV": 1.49, "numerical_error_eV": 0.06, "quasiparticle_weight_at_valence_top": 0.78, "quasiparticle_weight_at_conduction_bottom": 0.8, "gap_between_the_same_states_in_r²SCAN_eV": 0.93, "gap_between_the_same_states_with_bare_exchange_eV": 6.0, "band_gap_with_spin_orbit_eV": 1.3, "least_direct_gap_with_spin_orbit_eV": 1.3}, "structure": {"cell": {"a": 4.331, "c": 21.153}, "sites": [["Cd", "3a", 0, 0, 0], ["Al", "3a", 0, 0, 0.4951], ["Sb", "3a", 0, 0, 0.8693], ["Se", "3a", 0, 0, 0.3805]], "relaxed_in": "r²SCAN+rVV10", "starting_structure": "a calculated one, made by putting other elements into a structure from the Materials Project or the Crystallography Open Database and relaxing it with the learned potential PET-OMat"}, "ground_state": {"method": "r²SCAN+rVV10", "program": "dft", "energy_above_hull_meV_per_atom": 0, "band_gap_eV": 0.89, "band_gap_with_spin_orbit_eV": 0.7, "magnetic_order": "none"}, "notes_on_the_results": {"notes": ["G₀W₀ starts from r²SCAN without rVV10, whose gap on this structure is 0.93 eV.", "On 108 k-points, with the screening and the empty bands cut off at 100 eV, G₀W₀'s gap is an unconverged 1.47 eV. Extrapolating the mesh, from 64 and 108 points, changes that by +0.03 eV. Extrapolating the basis, by runs with harder PAW files and cutoffs of up to 400 eV on a coarser mesh, and by a remainder that is fitted to higher cutoffs in small cells, changes it by −0.02 eV. The numerical error is about ±0.06 eV, mostly from the basis."]}, "run_times": {"this_property": ["G₀W₀@r²SCAN quasiparticle energies with their ground state, 5 runs (4 atoms): from 8 s (4 k-points, 287 bands, 100 eV screening cutoff) to 36 s (108 k-points, 287 bands, 100 eV screening cutoff) on 4 vCPUs (AMD EPYC), summing to 1.7 min.", "G₀W₀@r²SCAN quasiparticle energies with their ground state (4 atoms, 4 k-points, 2,114 bands, 400 eV screening cutoff): 24 s on 16 vCPUs (AMD EPYC).", "r²SCAN+rVV10 single point with band energies (4 atoms, 196 k-points, bands at 22 k-points): 10 s on 4 vCPUs (AMD EPYC).", "r²SCAN single point, 2 runs (4 atoms): 7 s (108 k-points) and 8 s (392 k-points) on 4 vCPUs (AMD EPYC).", "r²SCAN single point with band energies, 4 runs (4 atoms, 196 k-points): from 14 s (bands at 12 k-points) to 16 s (bands at 150 k-points) on 4 vCPUs, summing to 59 s.", "r²SCAN+SOC single point with band energies (4 atoms, 196 k-points, with a search for the band edges over many further k-points): 8 s on 16 vCPUs (AMD EPYC).", "Together these used 21 vCPU-minutes."]}}